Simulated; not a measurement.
{"step": "cyclo[C(CH2CH3)CH2CH2CHCH]* → EtCpH* + H*", "abbreviations": {"EtCpH": "1-ethylcyclopentadiene, C7H10"}, "face": "NiAl(100)", "about": "Part of a network of reactions for the thermal atomic layer deposition of NiAl on itself. The slab was cut from the crystal at rev-vdW-DF2's lattice (a = 2.881 Å), and is 8.6 Å thick, with its lowest 57% of atoms held and Al outermost. In rev-vdW-DF2 its surface energy is 26% above that of the lowest face that was tried, (110), at chemical potentials midway between those of the film's equilibria with its two neighbouring solids. In rev-vdW-DF2's tests of this slab with Cl, CO and an adatom, a finer k-mesh than the energies' moved an energy of adsorption by up to 0.02 eV (1.4%), a wider cell (where the site was the same) by 0.007 eV (0.4%), and more held layers by 0.03 eV (1.9%), where the percentages are of those energies' mean size.", "method": "Plane-wave PAW DFT in our DFT code. rev-vdW-DF2 made the structures and vibrations, from starts that learned potentials proposed, and r²SCAN+rVV10, optB88-vdW and RPBE are single points on those structures. optB88-vdW is close kin to rev-vdW-DF2, so their agreement shows little, and RPBE has no dispersion, so it binds large fragments too weakly. A star marks what is adsorbed. Each fragment is alone in its cell on a clean face, where a film that grows is crowded and rough. Energies are electronic, with no zero-point energy unless they say so. The slab is Al48Ni36, with its lowest 48 atoms held, in a cell of 1.00 nm² by 27.5 Å, with a dipole correction. Its k-mesh is 2×2 shifted for structures and 3×3 shifted for energies, which are extrapolated from a Gaussian smearing of 0.2 eV. Each energy had a search for lower electronic states. rev-vdW-DF2's also tested for a magnet, and the other methods have spin only where it found one. Wavenumbers are with the slab held still, so by the reduced mass the stretch of a bond to one of its atoms is too low, by up to about half where that atom is much the lighter. Reactants and products are each at their lowest found, and apart, from runs that aren't among those timed here. Atoms count as bonded within 1.22 times the sum of their covalent radii plus 0.1 Å, and hollows of different stacking aren't told apart.", "search": "The learned potential PET-MAD began 18 scans and 40 guesses with the bonds half made, and refined the lowest, which it also tried at 24 other places. Another learned potential climbed from 32 copies of the lowest tops. DFT tried 3 of the lowest paths, and a lower one may exist. Moves between sites and conformers are taken to be faster than the step. One calculator jumped between all these structures, which is the likely cause of any warning on its trajectory's energy.", "known_errors": ["Against 15 barriers of small molecules on Ru, Rh, Ir and NiAl, derived from measurements (three are those of functionals that match molecular beams, one of them RPBE), the mean absolute error was 0.41 eV (46% of the mean size) in rev-vdW-DF2, 0.50 (55%) in r²SCAN+rVV10, 0.35 (39%) in optB88-vdW and 0.16 (18%) in RPBE. On average rev-vdW-DF2 put the 7 from the gas 0.56 eV (77%) too low, the 5 splittings on the surface 0.29 eV (31%) too low and the 3 recombinations 0.28 eV (22%) too high. In rev-vdW-DF2, 29 differences between them of over 0.2 eV (0.87 on average) were 58% off, and 86% had the right sign. So rev-vdW-DF2 missed our pass mark (0.2 eV and 25%, with differences under 50% off and 85% right in sign). RPBE met it. Trends between faces are barely tested. No measured case had a halogen, a precursor or a large ligand, or was on Mo or a silicide.", "A random 162 steps were searched again on PET-MAD alone, about three times as hard and from another seed. In rev-vdW-DF2 its top was over 0.1 eV lower (about 14% of a typical barrier) in 24, and that much higher in 11. Only 10 of the lower ones were converged saddles that lead to the products, and those were at most 0.5 eV lower.", "As a test of the program alone, VASP made r²SCAN+rVV10 single points on the same structures for 1099 steps of smaller fragments without spin. Its barriers differed from our DFT code's by a mean 0.004 eV (0.6% of their mean size), and by at most 0.03."], "outcome": "The top is a saddle that was converged on DFT's forces, with a negative curvature along its mode. DFT relaxations from its two sides gave the structures before and after it. Those could stop at 0.05 eV/Å, so either may be a shelf and no true minimum.", "top_above_the_reactants_eV": {"rev-vdW-DF2": 0.86, "r²SCAN+rVV10": 0.93, "optB88-vdW": 0.85, "RPBE": 0.91, "range": "0.08 eV, 9% of their mean size (0.08 eV without RPBE)"}, "reaction_energy_eV": {"rev-vdW-DF2": -0.46, "r²SCAN+rVV10": -0.41, "optB88-vdW": -0.52, "RPBE": -0.38, "range": "0.14 eV, 32% of their mean size (0.11 eV without RPBE)", "signs": "agree"}, "rates": {"about": "By transition-state theory, at kT/h over the highest in free energy of the top and the two sides, with no tunnelling, diffusion or count of equivalent paths. Where two fragments meet, a constant is per site, and is to be multiplied by both coverages. The adsorbate's atoms vibrate harmonically on a rigid slab, with imaginary modes and those under 50 cm⁻¹ raised to that, which understates the entropy of what is loosely bound.", "°C": [200, 300, 400], "forward": {"rev-vdW-DF2_zero_point_change_to_the_top_eV": -0.14, "rev-vdW-DF2_prefactor_over_the_top_at_300_°C_per_s": "1.3e+13", "log10_rate_constant_per_s": {"rev-vdW-DF2": [5.3, 6.8, 7.8], "r²SCAN+rVV10": [4.7, 6.2, 7.3], "optB88-vdW": [5.5, 6.9, 7.9], "RPBE": [4.9, 6.4, 7.5], "range": [0.8, 0.7, 0.6], "range_without_RPBE": [0.8, 0.7, 0.6]}}, "backward": {"rev-vdW-DF2_zero_point_change_to_the_top_eV": -0.01, "rev-vdW-DF2_prefactor_over_the_top_at_300_°C_per_s": "1.2e+13", "log10_rate_constant_per_s": {"rev-vdW-DF2": [-0.9, 1.5, 3.3], "r²SCAN+rVV10": [-1.1, 1.4, 3.2], "optB88-vdW": [-1.5, 1.1, 2.9], "RPBE": [-0.6, 1.8, 3.5], "range": [0.9, 0.7, 0.6], "range_without_RPBE": [0.6, 0.4, 0.4]}}}, "in_rev-vdW-DF2": {"apart": {"cyclo[C(CH2CH3)CH2CH2CHCH]*": "C to 1 Al (×3); H to 1 Al", "EtCpH*": "C to 1 Al (×4)", "H*": "H to 1 Al"}, "along_the_path": {"before": {"eV_against_the_top_on_the_structures_mesh": -0.87, "parting_C13–H14_Å": 1.14, "bonded": "C to 1 Al (×3); H to 1 Al"}, "top": {"eV_against_the_top_on_the_structures_mesh": 0.0, "parting_C13–H14_Å": 1.92, "bonded": "C to 1 Al (×3); H to 1 Al"}, "after": {"eV_against_the_top_on_the_structures_mesh": -0.1, "parting_C13–H14_Å": 2.62, "bonded": "C to 1 Al (×2); H to 1 Al"}}, "at_the_top": {"bonds_to_the_slab_Å": {"C8–Al(s)": [2.1], "C9–Al(s)": [2.01], "C11–Al(s)": [2.3], "H14–Al(s)": [1.62]}, "own_bonds_Å": {"C1–C5": 1.53, "C5–C8": 1.53, "C8–C9": 1.57, "C9–C11": 1.53, "C11–C13": 1.39, "C8–C16": 1.55, "C13–C16": 1.5}, "bader_charge_e": -2.16, "bader_charges_e": {"C1": 0.01, "C5": 0.04, "C8": -0.54, "C9": -0.6, "C11": -0.38, "C13": -0.02, "C16": 0.04}, "work_function_eV": {"clean": 4.22, "with_it": 3.82}, "largest_move_of_a_slab_atom_Å": 0.25, "wavenumbers_cm-1": "370i 77 98 128 138 173 233 239 264 304 370 422 452 548 583 640 705 746 766 808 872 889 925 928 961 982 999 1039 1055 1078 1103 1135 1173 1242 1248 1274 1295 1356 1392 1414 1419 1438 1445 1715 2795 2827 2849 2854 2919 2962 2975 2979 2999 3083", "structure_Å": "C1 0.00 0.00 3.38; H2 0.77 -0.61 3.89; H3 -0.84 0.14 4.09; H4 -0.38 -0.58 2.53; C5 0.57 1.34 2.93; H6 1.48 1.17 2.32; H7 0.93 1.90 3.82; C8 -0.41 2.24 2.17; C9 0.20 3.67 1.93; H10 0.98 3.89 2.70; C11 -0.98 4.62 2.13; H12 -0.82 5.69 2.35; C13 -2.04 3.94 2.73; H14 -3.42 3.31 1.56; H15 -2.90 4.44 3.18; C16 -1.65 2.53 3.05; H17 -1.35 2.53 4.12; H18 -2.48 1.81 2.96; Al(s) -0.76 1.52 0.23; Al(s) 0.90 3.84 0.06; Al(s) -1.56 5.36 0.03; Al(s) -3.23 3.04 -0.03"}}, "run_times": ["a search for a fragment's poses with the learned potential PET-MAD (102 atoms): 465 s on 16 vCPUs (Intel Xeon).", "a search for a step's saddles with the learned potential PET-MAD (102 atoms): 1,094 s on 16 vCPUs (AMD EPYC).", "rev-vdW-DF2 search for a saddle and its ends in our DFT code, with the learned potential PET-MAD choosing the steps (102 atoms): 518 s on 16 vCPUs (AMD EPYC).", "rev-vdW-DF2 relaxation of a slab in our DFT code (84 atoms): 53 s on 16 vCPUs (Intel Xeon).", "rev-vdW-DF2 single point on a slab in our DFT code, with a search for lower electronic states, 3 runs (84 to 102 atoms): 37 to 498 s each on 16 vCPUs (AMD EPYC, Intel Xeon).", "r²SCAN+rVV10 single point on a slab in our DFT code, with a search for lower electronic states, 2 runs (84 to 102 atoms): 112 to 130 s each on 16 vCPUs (AMD EPYC).", "optB88-vdW single point on a slab in our DFT code, with a search for lower electronic states, 2 runs (84 to 102 atoms): 39 to 73 s each on 16 vCPUs (AMD EPYC, Intel Xeon).", "RPBE single point on a slab in our DFT code, with a search for lower electronic states, 2 runs (84 to 102 atoms): 44 to 61 s each on 16 vCPUs (AMD EPYC, Intel Xeon).", "searches for saddles and their ends with a learned potential, and not DFT (102 atoms): 6 s on one shared H100.", "rev-vdW-DF2 force constants of an adsorbate by finite differences in our DFT code, 3 runs (102 atoms): 597 to 717 s each on 16 vCPUs (AMD EPYC, Intel Xeon)."]}